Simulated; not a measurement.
{"property": "binding energies and charge levels of a defect pair", "host": "wurtzite GaN", "formula": "GaN", "space_group": "P6_3mc", "defect": "Mn on a site of Ga next to S on a site of N", "symbol": "Mn_Ga–S_N", "method": "The defects' values and the gaps are calculated by DFT, and not measured. The main ones are the hybrid HSE06's, with r²SCAN's beside them where those were obtained. The program is the DFT code, a plane-wave PAW code, at 420 eV, with one mean-value k-point in each supercell. In every functional the cell is held at r²SCAN's lattice, and the host's sites and the distances between them are r²SCAN's. At each charge r²SCAN relaxed many starts in the small cell (sites, bonds made or broken, spins and random moves), and the best of those in the main cell. HSE06 then relaxed the best few at the charges that might be stable, with further starts where a carrier might settle on one atom. Charged cells have Kumagai and Oba's correction (Phys. Rev. B 89, 195205), by our own code, with the static permittivity. Band edges are the perfect crystal's in the same functional, a hybrid's from a coarse mesh plus r²SCAN's change to a fine one, and they aren't shifted to the measured gap. As a check of the size, r²SCAN's lowest structures were relaxed again in the large cell. There is no spin–orbit coupling, dispersion term or vibrational energy. Each run's spin is collinear and fixed. Open shells with no net spin were tried only on dangling bonds in a covalent crystal, or where some moments had turned over by themselves. Holes on separate anions were mostly tried only with parallel spins, so their net spin is undecided.", "known_error": "Against 60 measured levels of pairs, most of them in Si and none a deep one in an oxide, this method's HSE06 missed by 0.09 eV on average and by at most 0.42, so close levels or spins may be in the wrong order, and 14 of the 60 came out metastable or at or beyond a band's edge. Against 18 measured binding energies HSE06 missed by 0.21 eV on average and by at most 0.74, nearly always binding too strongly. Other functionals' values weren't checked against measurements. Levels in wide-gap oxides and nitrides are probably less sure, since they move with the share of exact exchange. The large cell moved about 95% of r²SCAN's levels and bindings by 0.09 eV or less, though it tends to move a layered host's further. Searching 61 defects again, with three times the random moves, found a lower state in HSE06 for 5 of them, by 0.2 to 0.5 eV, and at 7 of 183 stable charges.", "definitions": "The two parts are nearest neighbours of their kinds of site, and an interstitial lies beside its partner or on an atom beside it. A binding energy is the separate parts' energy less the pair's, so it's positive where they attract. At a fixed charge the parts share it in the cheapest way that their counted states allow, which may leave a hole (h⁺) or an electron (e⁻) to the crystal. At a given Fermi level each has its own stable charge, and electrons come and go at that level. A neutral defect is the lowest of its neutral state and its charged ones with their carriers given to the crystal, at the band's edge or self-trapped. Each charge has the lowest sites, shape and spin that were found for it, so a level may join states on unlike sites. Levels are thermodynamic. Stable charges, structures and unlabelled values are HSE06's. A level at or just beyond an edge is of a localised state, and may lie inside the real gap, above all where HSE06's is too narrow. Another functional's values are for the same charges, from its own valence band, and may lie outside its own gap. They're left out where no such state was obtained in it, or its lowest isn't counted. A state isn't counted if a carrier has over 30% of its weight spread on the far half of the atoms, so shallow, hydrogen-like levels are missing, and such a donor or acceptor shows as charged across the gap. Nor is one in which the host breaks down at an extreme charge, by joining its anions with more holes than the parts bring or by further atoms leaving their sites, though most that have a milder charge's shape do count, as do most pairs with v_O at +2. Such states weren't searched in full. A state's energy is its cell's less the perfect cell's, with its electrons exchanged at the valence band's top and no reservoir for its atoms. Its nearest atoms are in Å from its middle. An atom's moment is the spin in its share of the cell, which can be a neighbour's dangling bond's. A small v is a vacancy.", "notes_with_values_in_HSE06_unless_they_name_another_method": [], "band_gap_eV": {"HSE06": 3.2, "r2SCAN": 2.35}, "binding_energies": {"at_fixed_charge": [{"reaction": "Mn_Ga(+1) + S_N(+1) → Mn_Ga–S_N(+2)", "binding_eV": {"HSE06": -0.25, "r2SCAN": -0.22, "r2SCAN_in_the_large_cell": -0.2}}, {"reaction": "Mn_Ga(0) + S_N(+1) → Mn_Ga–S_N(+1)", "binding_eV": {"HSE06": 0.31, "r2SCAN": 0.35, "r2SCAN_in_the_large_cell": 0.35}}, {"reaction": "Mn_Ga(-1) + S_N(+1) → Mn_Ga–S_N(0)", "binding_eV": {"HSE06": 0.71, "r2SCAN": 0.74, "r2SCAN_in_the_large_cell": 0.74}}], "by_fermi_level_in_HSE06": [{"fermi_level": "the valence band's top", "reaction": "Mn_Ga(+2) + S_N(+1) + e⁻ → Mn_Ga–S_N(+2)", "binding_eV": {"HSE06": -0.69}}, {"fermi_level": "mid-gap", "reaction": "Mn_Ga(0) + S_N(+1) + e⁻ → Mn_Ga–S_N(0)", "binding_eV": {"HSE06": 0.71}}, {"fermi_level": "the conduction band's bottom", "reaction": "Mn_Ga(-1) + S_N(+1) → Mn_Ga–S_N(0)", "binding_eV": {"HSE06": 0.71}}], "between_neutral_defects_in_HSE06": {"binding_eV": {"HSE06": 2.31}, "with_their_carriers_in_the_crystal": ["S_N(+1)"]}}, "stable_charges_in_HSE06": [2, 1, 0], "charge_transition_levels": [{"transition": "(+2/+1)", "above_valence_band_eV": {"HSE06": 0.3, "r2SCAN": 0.24, "r2SCAN_in_the_large_cell": 0.25}, "below_conduction_band_in_HSE06_eV": 2.9}, {"transition": "(+1/0)", "above_valence_band_eV": {"HSE06": 1.2, "r2SCAN": 1.02, "r2SCAN_in_the_large_cell": 1.03}, "below_conduction_band_in_HSE06_eV": 2.0}], "parts_alone": {"Mn_Ga": {"stable_charges_in_HSE06": [2, 1, 0, -1], "charge_transition_levels": [{"transition": "(+2/+1)", "above_valence_band_eV": {"HSE06": 0.44, "r2SCAN": 0.38, "r2SCAN_in_the_large_cell": 0.4}, "below_conduction_band_in_HSE06_eV": 2.76}, {"transition": "(+1/0)", "above_valence_band_eV": {"HSE06": 0.86, "r2SCAN": 0.81, "r2SCAN_in_the_large_cell": 0.8}, "below_conduction_band_in_HSE06_eV": 2.34}, {"transition": "(0/-1)", "above_valence_band_eV": {"HSE06": 1.6, "r2SCAN": 1.42, "r2SCAN_in_the_large_cell": 1.41}, "below_conduction_band_in_HSE06_eV": 1.6}]}, "S_N": {"stable_charges_in_HSE06": [1], "charge_transition_levels": []}}, "states": [{"method": "HSE06", "charge": 3, "stable_for_fermi_levels_eV": null, "net_spin_μB": 2, "structure": "One Mn lies 0.43 Å from a 4-fold site of Ga, with 3 N at 1.77 to 1.78 Å and 1 S at 2.17 Å. One S lies on a 4-fold site of N, with 1 Mn at 2.17 Å, 3 Ga at 2.32 Å and 3 N at 2.98 to 2.99 Å. Those two atoms are 2.17 Å apart. Its largest moments, in μB, are 2.23 on Mn.", "energy_eV": {"HSE06": -633.208}, "of_which_Kumagai_Oba_correction_eV": 1.679}, {"method": "HSE06", "charge": 2, "stable_for_fermi_levels_eV": [0.0, 0.3], "net_spin_μB": 3, "structure": "One Mn lies 0.50 Å from a 4-fold site of Ga, with 3 N at 1.83 to 1.89 Å and 1 S at 2.23 Å. One S lies on a 4-fold site of N, with 1 Mn at 2.23 Å and 3 Ga at 2.28 to 2.31 Å. Those two atoms are 2.23 Å apart. Its largest moments, in μB, are 3.07 on Mn.", "energy_eV": {"HSE06": -633.327}, "of_which_Kumagai_Oba_correction_eV": 0.806, "nearest_atoms": ["Mn 0.00 0.02 -1.12", "S 0.00 -0.02 1.12", "N 0.00 1.84 -1.29", "N -1.55 -1.02 -1.31", "N 1.55 -1.03 -1.31", "Ga 0.00 2.06 2.05", "Ga -1.82 -1.11 2.03", "Ga 1.82 -1.11 2.03", "N 0.00 -0.05 -3.78"], "next_state_found": {"method": "HSE06", "higher_by_eV": {"HSE06": 0.42}, "net_spin_μB": 1, "structure": "One Mn lies 0.43 Å from a 4-fold site of Ga, with 3 N at 1.78 to 1.85 Å and 1 S at 2.17 Å. One S lies on a 4-fold site of N, with 1 Mn at 2.17 Å and 3 Ga at 2.29 to 2.30 Å. Those two atoms are 2.17 Å apart. Its largest moments, in μB, are 1.06 on Mn."}}, {"method": "HSE06", "charge": 1, "stable_for_fermi_levels_eV": [0.3, 1.2], "net_spin_μB": 4, "structure": "One Mn lies 0.47 Å from a 4-fold site of Ga, with 3 N at 1.90 to 1.97 Å and 1 S at 2.34 Å. One S lies on a 4-fold site of N, with 3 Ga at 2.24 to 2.26 Å and 1 Mn at 2.34 Å. Those two atoms are 2.34 Å apart. Its largest moments, in μB, are 3.74 on Mn.", "energy_eV": {"HSE06": -633.029}, "of_which_Kumagai_Oba_correction_eV": 0.246, "nearest_atoms": ["Mn 0.04 0.02 -1.17", "S -0.04 -0.02 1.17", "N 1.58 -1.05 -1.41", "N -0.12 1.90 -1.41", "N -1.65 -0.95 -1.41", "Ga 1.76 -1.09 1.98", "Ga -0.07 2.07 1.98", "Ga -1.87 -1.08 1.96"], "next_state_found": {"method": "HSE06", "higher_by_eV": {"HSE06": 0.03}, "net_spin_μB": 4, "structure": "One S lies on a 4-fold site of N, with 3 Ga at 2.24 to 2.26 Å and 1 Mn at 2.32 Å. One Mn lies 0.42 Å from a 4-fold site of Ga, with 3 N at 1.90 to 1.93 Å and 1 S at 2.32 Å. Those two atoms are 2.32 Å apart. Its largest moments, in μB, are 3.73 on Mn."}}, {"method": "HSE06", "charge": 0, "stable_for_fermi_levels_eV": [1.2, 3.2], "net_spin_μB": 5, "structure": "One Mn lies 0.38 Å from a 4-fold site of Ga, with 3 N at 2.02 to 2.03 Å and 1 S at 2.32 Å. One S lies on a 4-fold site of N, with 3 Ga at 2.23 to 2.25 Å and 1 Mn at 2.32 Å. Those two atoms are 2.32 Å apart. Its largest moments, in μB, are 4.48 on Mn.", "energy_eV": {"HSE06": -631.831}, "of_which_Kumagai_Oba_correction_eV": 0, "nearest_atoms": ["Mn -0.95 0.55 0.39", "S 0.95 -0.55 -0.39", "N -2.38 -0.63 -0.43", "N -0.64 2.37 -0.43", "N -0.65 0.37 2.39", "Ga 2.77 0.50 0.36", "Ga 0.95 -2.65 0.36", "Ga 0.95 -0.55 -2.64"]}], "search": {"charges_tried": [-1, 0, 1, 2, 3, 4, 5], "r2SCAN_relaxations_in_the_small_cell": 395, "r2SCAN_relaxations_in_the_main_cell": 34, "HSE06_relaxations": 14}, "host_crystal": {"lattice": "relaxed in r²SCAN", "primitive_cell_Å": ["3.1830 0.0000 0.0000", "-1.5915 2.7566 0.0000", "0.0000 0.0000 5.1833"], "atoms_Å": ["Ga 0.0000 1.8377 0.0001", "Ga 1.5915 0.9189 2.5917", "N 0.0000 1.8377 1.9530", "N 1.5915 0.9189 4.5447"], "static_permittivity_in_r2SCAN_xx_yy_zz": [9.6, 9.6, 10.6], "supercells": {"small": {"atoms": 72, "nearest_image_Å": 9.9}, "main": {"atoms": 156, "nearest_image_Å": 12.6, "matrix": [[3, -1, 1], [-2, -3, 2], [1, -2, -2]], "k_point": [0.23, 0.27, 0.25]}, "large": {"atoms": 312, "nearest_image_Å": 16.4}}}, "run_times": ["search of many r²SCAN relaxations, four at a time, in the small cell, 10 runs (72 atoms): 372 to 2,598 s each on 16 vCPUs (AMD EPYC).", "r²SCAN relaxation, in the main cell, 40 runs: 49 to 512 s each on 8 vCPUs (AMD EPYC, Intel Xeon).", "HSE06 band edges, in the primitive cell (4 atoms): 11 s on 32 vCPUs (AMD EPYC).", "r²SCAN band edges, in the primitive cell, 2 runs (4 atoms): 6 to 9 s each on 32 vCPUs (AMD EPYC).", "HSE06 relaxation, in the main cell, 15 runs: 6 to 26 s each on one H100.", "r²SCAN relaxation, in the large cell: 58 s on 32 vCPUs (AMD EPYC).", "r²SCAN relaxation, in the large cell, 4 runs: 8 to 14 s each on one H100."]}